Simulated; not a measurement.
{"formula": "BaYAgTe2Se", "space_group": "C2/m", "property": "electric field gradients and quadrupole couplings", "method": {"name": "r²SCAN+rVV10", "program": "dft", "known_error": "In our tests on 74 crystals, 83 quadrupole couplings of various elements lay typically 10% from the measured ones, and within 25% four times in five, though small ones can be far off."}, "notes": ["The gradients are for atoms at rest. Vzz is the tensor's principal value of largest size. A coupling is the size of eQVzz/h, for the isotope's tabulated quadrupole moment Q (Stone, IAEA, INDC(NDS)-0833, 2021). A site's number counts its element's sites in the structure's order.", "Spin–orbit coupling is left out, which can move the gradients at and beside Te. In our tests it moved some heavy elements' by next to nothing, and Bi's in Bi₂Se₃ by over half.", "The remaining notes are on the crystal's structure and ground state.", "r²SCAN+rVV10 puts Cu's and Ag's filled d levels too high, so such a compound's gap is typically 0.6 to 1.1 eV too narrow, and can close.", "With spin–orbit coupling a gap in r²SCAN+rVV10 is usually too narrow, so it needn't be nearer the real one than the gap without."], "caution": "Some of these results are doubtful; see the notes after them.", "values": {"sites": {"Ag": {"Vzz_1e21_V_per_m2": -2.91, "asymmetry": 0.11}, "Ba": {"Vzz_1e21_V_per_m2": 1.71, "asymmetry": 0.33, "Vzz_axis": "at 42° to its shortest bond (to Se)", "isotope": "137Ba", "quadrupole_coupling_size_MHz": 9.78, "highest_NQR_line_MHz": 4.98}, "Y1": {"Vzz_1e21_V_per_m2": 2.46, "asymmetry": 0.03}, "Y2": {"Vzz_1e21_V_per_m2": 3.52, "asymmetry": 0.26}, "Te1": {"Vzz_1e21_V_per_m2": -8.95, "asymmetry": 0.27}, "Te2": {"Vzz_1e21_V_per_m2": 17.4, "asymmetry": 0.05}, "Se": {"Vzz_1e21_V_per_m2": 6.51, "asymmetry": 0.81}}}, "structure": {"cell": {"a": 14.699, "b": 4.381, "c": 11.393, "beta": 94.04}, "sites": [["Ag", "4i", 0.4698, 0, 0.2499], ["Ba", "4i", 0.2372, 0, 0.7884], ["Y", "2a", 0, 0, 0], ["Y", "2c", 0, 0, 0.5], ["Te", "4i", 0.0862, 0, 0.2557], ["Te", "4i", 0.3571, 0, 0.4322], ["Se", "4i", 0.3723, 0, 0.0425]], "relaxed_in": "r²SCAN+rVV10", "starting_structure": "a calculated one from the Open Quantum Materials Database"}, "ground_state": {"method": "r²SCAN+rVV10", "program": "dft", "energy_above_hull_meV_per_atom": 30, "magnetic_order": "none"}, "notes_on_the_results": {"notes": ["Where the asymmetry is near 1, Vzz's sign and axis say little."]}, "run_times": {"this_property": ["r²SCAN+rVV10 single point with electric field gradients (12 atoms, 108 k-points): 13 s on 16 vCPUs (AMD EPYC)."]}}